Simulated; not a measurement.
{"material": "amorphous Al₅₈Sc₂₂Si₂₀ oxide", "nominal_atomic_percent": {"Al": 22.31, "O": 61.54, "Sc": 8.46, "Si": 7.69}, "how_its_cells_were_made": "The learned potential PET-MAD-S 1.6 cooled 6 melts of about 100 atoms (starting temperature 3100 to 3900 K) at 69 to 85 K/ps, with its pressure corrected to DFT's, to 45% of their starting temperature, and then to 300 K in a few ps. VASP, in r²SCAN+rVV10 without spin, then relaxed each glass's atoms and volume at 0 K. Springs kept the hot anions from pairing. So fast a quench leaves more disorder than a real glass has, and the composition may really crystallise or unmix.", "cell": "Number 2 of 6. One cell's values scatter about the glass's.", "atoms_in_the_cell": {"Al": 23, "O": 62, "Sc": 9, "Si": 7}, "structure": {"method": "A learned potential's quench, last relaxed in r²SCAN+rVV10 by our DFT code.", "cubic_cell_side_angstrom": 10.578, "positions_angstrom": {"Al": [[4.19, 1.13, 7.57], [6.3, 7.4, 7.79], [0.09, 7.9, 1.91], [3.95, 7.74, 9.58], [4.91, 2.23, 10.05], [3.31, 2.61, 4.89], [9.12, 0.01, 6.03], [2.03, 0.92, 10.16], [10.48, 1.67, 4.45], [7.3, 1.61, 7.32], [7.61, 0.89, 3.36], [7.39, 1.88, 0.7], [2.7, 8.95, 1.49], [4.38, 4.72, 7.86], [7.61, 7.07, 1.63], [1.86, 6.72, 6.95], [10.41, 2.72, 10.4], [0.85, 7.7, 9.4], [9.57, 6.24, 4.08], [9.4, 7.45, 6.76], [6.02, 9.73, 5.91], [3.6, 0.93, 2.19], [3.29, 7.83, 3.98]], "O": [[1.02, 0.45, 8.72], [6.03, 0.87, 0.17], [0.26, 7.36, 3.59], [2.47, 0.12, 1.11], [4.11, 2.37, 1.3], [2.48, 7.77, 8.7], [6.63, 10.1, 4.13], [0.86, 5.61, 5.93], [10.39, 9.57, 2.51], [4.79, 4.2, 6.27], [8.82, 1.05, 4.58], [6.32, 3.33, 0.21], [10.31, 4.7, 3.75], [0.44, 0.37, 5.53], [6.47, 4.71, 4.3], [0.34, 7.47, 7.6], [5.03, 2.61, 4.37], [7.76, 9.87, 9.43], [3.59, 1.1, 9.27], [4.59, 10.46, 6.43], [9.9, 8.68, 9.67], [4.38, 6.28, 0.0], [7.38, 10.55, 6.6], [0.34, 2.96, 5.54], [6.66, 5.6, 1.55], [3.21, 7.19, 2.29], [0.09, 1.67, 2.74], [5.08, 8.0, 3.94], [2.73, 1.71, 3.47], [4.74, 10.25, 2.45], [6.25, 7.97, 6.16], [9.46, 6.76, 1.18], [2.31, 4.03, 4.29], [5.78, 1.82, 8.21], [8.74, 2.03, 10.1], [0.51, 3.19, 8.73], [2.44, 7.72, 5.51], [4.04, 8.85, 0.33], [2.22, 5.11, 0.87], [6.65, 8.64, 1.88], [1.67, 2.61, 0.24], [7.06, 2.28, 2.48], [0.43, 5.98, 9.75], [9.23, 1.21, 7.45], [5.38, 8.44, 8.8], [2.39, 9.2, 3.32], [8.68, 6.3, 5.65], [1.31, 8.13, 0.67], [7.35, 7.58, 10.45], [2.93, 2.06, 6.58], [8.41, 5.3, 9.76], [4.1, 4.78, 2.38], [9.54, 8.9, 5.78], [4.07, 3.73, 9.28], [8.1, 7.62, 8.01], [8.43, 0.45, 1.79], [0.06, 0.73, 0.38], [7.16, 2.84, 6.09], [10.11, 4.12, 0.81], [5.77, 5.8, 8.21], [8.12, 6.99, 3.33], [2.77, 5.41, 7.8]], "Sc": [[2.43, 3.4, 2.06], [5.87, 3.87, 2.35], [9.57, 0.28, 9.27], [6.83, 6.61, 4.75], [2.0, 4.39, 9.5], [5.94, 9.51, 10.58], [0.9, 1.85, 7.27], [0.86, 9.06, 4.66], [6.49, 5.22, 10.14]], "Si": [[8.33, 8.37, 9.45], [10.08, 0.44, 1.87], [0.84, 4.41, 4.9], [3.54, 5.9, 1.36], [9.74, 5.49, 0.06], [5.74, 9.21, 3.07], [5.94, 3.56, 5.35]]}}, "density": {"method": "The volume that VASP's r²SCAN+rVV10 gave after the learned potential's quench.", "known_error": "It was 4% from the measured density (root mean square) in 45 oxide glasses and dense films.", "g_per_cm3": 3.11}, "thermal_conductivity": {"method": "Calculated by the harmonic theory of Allen and Feldman, in r²SCAN+rVV10 without spin, by our plane-wave PAW DFT code. That relaxed the cell's atoms again at its volume, to 0.003 eV/Å, and found its force constants by perturbation theory, at 500 eV and Γ. They were interpolated to 4×4×4 wavevectors, with the long-ranged forces of the Born charges. A mode's diffusivity sums its couplings to the others by the heat flux, and we gave that sum's delta function a Gaussian's standard deviation of 1.4 meV, which is four spacings of the lower half of the modes. The modes have Bose–Einstein statistics, and the structure is frozen at every temperature. Anharmonicity, the long free paths of sound waves, any electrons' heat and a film's interfaces are left out.", "known_error": "It usually reads low, and it failed its check on films. For about 55 bulk oxide glasses at room temperature, it gave a median 0.8 of the measured value, and 0.65 to 1.1 for eight in ten. About a quarter of those were measured as diffusivities, which we multiplied by our own heat capacities. For 19 oxide and nitride films the median was 0.8 too, but that range was 0.5 to 1.6, and it predicted the changes between one laboratory's films no better than assuming none. In–Zn and In–Ga–Zn oxides read 0.45 to 0.75, and no oxide of Hf or Zr could be checked. Other temperatures are nearly unchecked, and the cold values can be much lower still, as Si₃N₄'s was at 100 K.", "at_300_k_w_per_m_k": 1.18, "along_x_y_and_z_at_300_k_w_per_m_k": [1.21, 1.1, 1.24], "by_temperature_w_per_m_k": {"100 K": 0.497, "150 K": 0.752, "200 K": 0.943, "250 K": 1.08, "300 K": 1.18, "400 K": 1.31, "500 K": 1.39, "600 K": 1.43}}, "dielectric_response": {"method": "Perturbation theory in r²SCAN+rVV10 by our DFT code, on a shifted 2×2×2 mesh, with the ions' part from the harmonic modes at Γ. One soft mode can dominate that part in a cell.", "known_error": "These weren't themselves checked against measurements. In 356 oxide cells both constants were a median 2% above those of a method in VASP, whose static constant erred by about 25% against measured oxides. That one was 1.6 to 1.8 times too high for five of nine films with much La or Zr, and only 0.4 to 0.6 of the four highest measured constants, those of Nb₂O₅, SrTa₂O₆, LaLuO₃ and a bismuth borate.", "electronic_dielectric_constant": 2.99, "static_dielectric_constant": 8.86, "mean_born_charges_e": {"Al": 2.79, "O": -1.89, "Sc": 3.48, "Si": 3.12}}, "run_times": ["r²SCAN+rVV10 relaxation, perturbation theory with a field and Allen–Feldman sums in our DFT code (101 atoms): 366 s on 16 vCPUs (AMD EPYC)."]}